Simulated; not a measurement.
{"formula": "Ra2CrPaO6", "space_group": "Fm-3m", "property": "Bader charges", "method": {"name": "r²SCAN+U (U = 1 eV on Cr), with Bader's analysis of the density", "program": "our DFT code", "known_error": "In our tests on over 100 crystals, our DFT code's and VASP's mean charges of an element differed by 0.01 e in the median, and by about 0.3 e at most, in perchlorates, where our DFT code's match a calculation with all the electrons."}, "notes": ["A Bader charge is not an oxidation state: in a salt it's usually smaller, and in an alloy it also counts how the atoms share the space.", "Our own script averages the atoms' charges, and gives any maximum of the density on a bond between two like atoms of a non-metal or metalloid to those atoms.", "The values leave out spin–orbit coupling.", "The remaining notes are on the crystal's structure and ground state.", "Nearly all the compounds of Ra from which the hull is built are copies of like elements' compounds, so a missing competing phase is likelier than usual.", "Few compounds of Pa have been made, so a missing competing phase is likelier than usual.", "In our tests on oxides, the gap in r²SCAN with a U missed measured ones by 0.5 eV on average, and was about as often too wide as too narrow.", "r²SCAN+U can choose the wrong magnetic order, or give one to a crystal that really has none."], "structure": {"cell": {"a": 8.456}, "sites": [["Ra", "8c", 0.25, 0.25, 0.25], ["Cr", "4a", 0, 0, 0], ["Pa", "4b", 0.5, 0.5, 0.5], ["O", "24e", 0.2417, 0, 0]], "relaxed_in": "r²SCAN+U (U = 1 eV on Cr)", "starting_structure": "a guess, made by putting other elements into another crystal's structure, with its cell estimated from like compounds, by learned potentials and a fit to DFT's volumes"}, "values": {"mean_charges_e": {"Ra": 1.61, "Cr": 1.88, "Pa": 2.83, "O": -1.32}, "mean_basin_volumes_Å3": {"Ra": 24.6, "Cr": 8.1, "Pa": 15.0, "O": 13.2}}, "ground_state": {"method": "r²SCAN+U", "program": "our DFT code", "energy_above_hull_meV_per_atom": 0, "magnetic_order": "antiferromagnetic"}, "run_times": {"this_property": ["Our DFT code, r²SCAN+U single point with Bader charges (20 atoms, 216 k-points, spin-polarised): 11 s on 16 vCPUs (AMD EPYC)."]}}